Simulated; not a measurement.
{"series": "on hydroxylated bixbyite Y₂O₃(111), with 3.1 bridging OH per nm²: MCl₄ binds at O–H and loses Cl as HCl", "what_changes": "the central atom M", "about": "These values are gathered from the members' own records, and the series may have further members that aren't given here. A pair of members is compared in the methods that have both. The methods disagree on it if two put it in opposite orders, each by more than any stated margin, and it's otherwise too close to tell if one is within that margin. Signs are counted likewise. A percentage is null where the mean size is within the margin. Agreement between methods doesn't show that they're right.", "quantities": [{"quantity": "the barrier from the lowest earlier minimum on the surface to the saddle, in eV", "methods_and_checks": ["Plane-wave PAW DFT on slabs in the DFT code, with no zero-point terms. A learned potential proposed the structures, r²SCAN+rVV10 converged them, and any other method is a single point on those. This sort of step missed our check against measurements. Against 4 measured apparent activation energies, of silanes with silica's OH and of water with Al–CH₃, with zero-point terms added, r²SCAN+rVV10 was off by 0.27 eV on average (31% of their mean size), and too low in 2. On the same structures the error was 0.26 eV (30%) in HSE06-D3(BJ), 0.28 eV (33%) in rev-vdW-DF2, 0.48 eV (56%) in RPBE. Of 5 differences over 0.3 eV between those cases, r²SCAN+rVV10 had the right sign in 3, and was off by 0.45 eV (55%) on average. One reference was measured in supercritical CO₂, and one is our slope through two measured rates. No barrier of a metal precursor, or on a nitride, was checked. As a rough test of energies, one molecule's ligand exchanges in r²SCAN+rVV10 released this share of a whole cycle's measured heat, which includes the film's condensation: 72% for Al₂O₃. RPBE has no dispersion term, so can put a state that dispersion binds, as it does a large adsorbed molecule, far too high. The methods' agreement is therefore also counted without it."], "members": [{"member": "Hf", "note": "Its own record lists a doubt. Its saddle is very loose, or another motion's.", "r²SCAN+rVV10": 1.6, "HSE06-D3(BJ)": 1.69, "rev-vdW-DF2": 1.44, "RPBE": 1.33, "ωB97M-V": 1.66}, {"member": "Ti", "note": "Its own record lists a doubt. A deeper minimum, in which a bond had already parted, isn't counted.", "r²SCAN+rVV10": 0.95, "HSE06-D3(BJ)": 0.96, "rev-vdW-DF2": 0.95, "RPBE": 1.06, "ωB97M-V": 1.08}], "agreement": {"margin": 0.03, "all methods but RPBE": {"on_each_member's_sign": {"agree": 2, "disagree": 0}, "on_each_pair's_order": {"agree": 1, "disagree": 0}}, "all methods": {"on_each_member's_sign": {"agree": 2, "disagree": 0}, "on_each_pair's_order": {"agree": 1, "disagree": 0}}, "HSE06-D3(BJ) against r²SCAN+rVV10": {"on_each_member's_sign": {"agree": 2, "disagree": 0}, "on_each_pair's_order": {"agree": 1, "disagree": 0}, "mean_difference": 0.05, "mean_absolute_difference_as_percent_of_the_mean_size": 3.9, "mean_absolute_difference_in_changes_between_members_as_percent_of_their_mean_size": 12.3}, "rev-vdW-DF2 against r²SCAN+rVV10": {"on_each_member's_sign": {"agree": 2, "disagree": 0}, "on_each_pair's_order": {"agree": 1, "disagree": 0}, "mean_difference": -0.08, "mean_absolute_difference_as_percent_of_the_mean_size": 6.3, "mean_absolute_difference_in_changes_between_members_as_percent_of_their_mean_size": 24.6}, "ωB97M-V against r²SCAN+rVV10": {"on_each_member's_sign": {"agree": 2, "disagree": 0}, "on_each_pair's_order": {"agree": 1, "disagree": 0}, "mean_difference": 0.095, "mean_absolute_difference_as_percent_of_the_mean_size": 7.5, "mean_absolute_difference_in_changes_between_members_as_percent_of_their_mean_size": 10.8}, "RPBE against r²SCAN+rVV10": {"on_each_member's_sign": {"agree": 2, "disagree": 0}, "on_each_pair's_order": {"agree": 1, "disagree": 0}, "mean_difference": -0.08, "mean_absolute_difference_as_percent_of_the_mean_size": 14.9, "mean_absolute_difference_in_changes_between_members_as_percent_of_their_mean_size": 58.5}}}, {"quantity": "the saddle's energy from the gas, in eV", "methods_and_checks": ["Plane-wave PAW DFT on slabs in the DFT code, with no zero-point terms. A learned potential proposed the structures, r²SCAN+rVV10 converged them, and any other method is a single point on those. This sort of step missed our check against measurements. Against 4 measured apparent activation energies, of silanes with silica's OH and of water with Al–CH₃, with zero-point terms added, r²SCAN+rVV10 was off by 0.27 eV on average (31% of their mean size), and too low in 2. On the same structures the error was 0.26 eV (30%) in HSE06-D3(BJ), 0.28 eV (33%) in rev-vdW-DF2, 0.48 eV (56%) in RPBE. Of 5 differences over 0.3 eV between those cases, r²SCAN+rVV10 had the right sign in 3, and was off by 0.45 eV (55%) on average. One reference was measured in supercritical CO₂, and one is our slope through two measured rates. No barrier of a metal precursor, or on a nitride, was checked. As a rough test of energies, one molecule's ligand exchanges in r²SCAN+rVV10 released this share of a whole cycle's measured heat, which includes the film's condensation: 72% for Al₂O₃. RPBE has no dispersion term, so can put a state that dispersion binds, as it does a large adsorbed molecule, far too high. The methods' agreement is therefore also counted without it."], "members": [{"member": "Hf", "note": "Its own record lists a doubt. Its saddle is very loose, or another motion's.", "r²SCAN+rVV10": -2.05, "HSE06-D3(BJ)": -2.24, "rev-vdW-DF2": -1.68, "RPBE": -0.35, "ωB97M-V": -2.17}, {"member": "Ti", "note": "Its own record lists a doubt. A deeper minimum, in which a bond had already parted, isn't counted.", "r²SCAN+rVV10": -2.37, "HSE06-D3(BJ)": -2.73, "rev-vdW-DF2": -1.92, "RPBE": -0.5, "ωB97M-V": -2.37}], "agreement": {"margin": 0.03, "all methods but RPBE": {"on_each_member's_sign": {"agree": 2, "disagree": 0}, "on_each_pair's_order": {"agree": 1, "disagree": 0}}, "all methods": {"on_each_member's_sign": {"agree": 2, "disagree": 0}, "on_each_pair's_order": {"agree": 1, "disagree": 0}}, "HSE06-D3(BJ) against r²SCAN+rVV10": {"on_each_member's_sign": {"agree": 2, "disagree": 0}, "on_each_pair's_order": {"agree": 1, "disagree": 0}, "mean_difference": -0.275, "mean_absolute_difference_as_percent_of_the_mean_size": 12.4, "mean_absolute_difference_in_changes_between_members_as_percent_of_their_mean_size": 53.1}, "rev-vdW-DF2 against r²SCAN+rVV10": {"on_each_member's_sign": {"agree": 2, "disagree": 0}, "on_each_pair's_order": {"agree": 1, "disagree": 0}, "mean_difference": 0.41, "mean_absolute_difference_as_percent_of_the_mean_size": 18.6, "mean_absolute_difference_in_changes_between_members_as_percent_of_their_mean_size": 25.0}, "ωB97M-V against r²SCAN+rVV10": {"on_each_member's_sign": {"agree": 2, "disagree": 0}, "on_each_pair's_order": {"agree": 1, "disagree": 0}, "mean_difference": -0.06, "mean_absolute_difference_as_percent_of_the_mean_size": 2.7, "mean_absolute_difference_in_changes_between_members_as_percent_of_their_mean_size": 37.5}, "RPBE against r²SCAN+rVV10": {"on_each_member's_sign": {"agree": 2, "disagree": 0}, "on_each_pair's_order": {"agree": 1, "disagree": 0}, "mean_difference": 1.78, "mean_absolute_difference_as_percent_of_the_mean_size": 80.8, "mean_absolute_difference_in_changes_between_members_as_percent_of_their_mean_size": 53.1}}}, {"quantity": "the adsorption energy, in eV", "methods_and_checks": ["Plane-wave PAW DFT on slabs in the DFT code, with no zero-point terms. A learned potential proposed the structures, r²SCAN+rVV10 converged them, and any other method is a single point on those. This sort of step missed our check against measurements. Against 4 measured apparent activation energies, of silanes with silica's OH and of water with Al–CH₃, with zero-point terms added, r²SCAN+rVV10 was off by 0.27 eV on average (31% of their mean size), and too low in 2. On the same structures the error was 0.26 eV (30%) in HSE06-D3(BJ), 0.28 eV (33%) in rev-vdW-DF2, 0.48 eV (56%) in RPBE. Of 5 differences over 0.3 eV between those cases, r²SCAN+rVV10 had the right sign in 3, and was off by 0.45 eV (55%) on average. One reference was measured in supercritical CO₂, and one is our slope through two measured rates. No barrier of a metal precursor, or on a nitride, was checked. As a rough test of energies, one molecule's ligand exchanges in r²SCAN+rVV10 released this share of a whole cycle's measured heat, which includes the film's condensation: 72% for Al₂O₃. RPBE has no dispersion term, so can put a state that dispersion binds, as it does a large adsorbed molecule, far too high. The methods' agreement is therefore also counted without it."], "members": [{"member": "Hf", "note": "Its own record lists a doubt. In its adsorbed state a bond of the surface's own has already changed.", "r²SCAN+rVV10": -3.66, "HSE06-D3(BJ)": -3.93, "rev-vdW-DF2": -3.12, "RPBE": -1.68, "ωB97M-V": -3.83}, {"member": "Ti", "note": "Its own record lists a doubt. A deeper minimum, in which a bond had already parted, isn't counted.", "r²SCAN+rVV10": -3.32, "HSE06-D3(BJ)": -3.69, "rev-vdW-DF2": -2.87, "RPBE": -1.55, "ωB97M-V": -3.45}], "agreement": {"margin": 0.03, "all methods but RPBE": {"on_each_member's_sign": {"agree": 2, "disagree": 0}, "on_each_pair's_order": {"agree": 1, "disagree": 0}}, "all methods": {"on_each_member's_sign": {"agree": 2, "disagree": 0}, "on_each_pair's_order": {"agree": 1, "disagree": 0}}, "HSE06-D3(BJ) against r²SCAN+rVV10": {"on_each_member's_sign": {"agree": 2, "disagree": 0}, "on_each_pair's_order": {"agree": 1, "disagree": 0}, "mean_difference": -0.32, "mean_absolute_difference_as_percent_of_the_mean_size": 9.2, "mean_absolute_difference_in_changes_between_members_as_percent_of_their_mean_size": 29.4}, "rev-vdW-DF2 against r²SCAN+rVV10": {"on_each_member's_sign": {"agree": 2, "disagree": 0}, "on_each_pair's_order": {"agree": 1, "disagree": 0}, "mean_difference": 0.495, "mean_absolute_difference_as_percent_of_the_mean_size": 14.2, "mean_absolute_difference_in_changes_between_members_as_percent_of_their_mean_size": 26.5}, "ωB97M-V against r²SCAN+rVV10": {"on_each_member's_sign": {"agree": 2, "disagree": 0}, "on_each_pair's_order": {"agree": 1, "disagree": 0}, "mean_difference": -0.15, "mean_absolute_difference_as_percent_of_the_mean_size": 4.3, "mean_absolute_difference_in_changes_between_members_as_percent_of_their_mean_size": 11.8}, "RPBE against r²SCAN+rVV10": {"on_each_member's_sign": {"agree": 2, "disagree": 0}, "on_each_pair's_order": {"agree": 1, "disagree": 0}, "mean_difference": 1.88, "mean_absolute_difference_as_percent_of_the_mean_size": 53.7, "mean_absolute_difference_in_changes_between_members_as_percent_of_their_mean_size": 61.8}}}, {"quantity": "the reaction energy, in eV", "methods_and_checks": ["Plane-wave PAW DFT on slabs in the DFT code, with no zero-point terms. A learned potential proposed the structures, r²SCAN+rVV10 converged them, and any other method is a single point on those. This sort of step missed our check against measurements. Against 4 measured apparent activation energies, of silanes with silica's OH and of water with Al–CH₃, with zero-point terms added, r²SCAN+rVV10 was off by 0.27 eV on average (31% of their mean size), and too low in 2. On the same structures the error was 0.26 eV (30%) in HSE06-D3(BJ), 0.28 eV (33%) in rev-vdW-DF2, 0.48 eV (56%) in RPBE. Of 5 differences over 0.3 eV between those cases, r²SCAN+rVV10 had the right sign in 3, and was off by 0.45 eV (55%) on average. One reference was measured in supercritical CO₂, and one is our slope through two measured rates. No barrier of a metal precursor, or on a nitride, was checked. As a rough test of energies, one molecule's ligand exchanges in r²SCAN+rVV10 released this share of a whole cycle's measured heat, which includes the film's condensation: 72% for Al₂O₃. RPBE has no dispersion term, so can put a state that dispersion binds, as it does a large adsorbed molecule, far too high. The methods' agreement is therefore also counted without it."], "members": [{"member": "Hf", "note": "Its own record lists a doubt.", "r²SCAN+rVV10": -1.67, "HSE06-D3(BJ)": -1.88, "rev-vdW-DF2": -1.38, "RPBE": -0.4, "ωB97M-V": -1.78}, {"member": "Ti", "note": "Its own record lists a doubt. A deeper minimum, in which a bond had already parted, isn't counted.", "r²SCAN+rVV10": -1.97, "HSE06-D3(BJ)": -2.42, "rev-vdW-DF2": -1.65, "RPBE": -0.77, "ωB97M-V": -2.14}], "agreement": {"margin": 0.03, "all methods but RPBE": {"on_each_member's_sign": {"agree": 2, "disagree": 0}, "on_each_pair's_order": {"agree": 1, "disagree": 0}}, "all methods": {"on_each_member's_sign": {"agree": 2, "disagree": 0}, "on_each_pair's_order": {"agree": 1, "disagree": 0}}, "HSE06-D3(BJ) against r²SCAN+rVV10": {"on_each_member's_sign": {"agree": 2, "disagree": 0}, "on_each_pair's_order": {"agree": 1, "disagree": 0}, "mean_difference": -0.33, "mean_absolute_difference_as_percent_of_the_mean_size": 18.1, "mean_absolute_difference_in_changes_between_members_as_percent_of_their_mean_size": 80.0}, "rev-vdW-DF2 against r²SCAN+rVV10": {"on_each_member's_sign": {"agree": 2, "disagree": 0}, "on_each_pair's_order": {"agree": 1, "disagree": 0}, "mean_difference": 0.305, "mean_absolute_difference_as_percent_of_the_mean_size": 16.8, "mean_absolute_difference_in_changes_between_members_as_percent_of_their_mean_size": 10.0}, "ωB97M-V against r²SCAN+rVV10": {"on_each_member's_sign": {"agree": 2, "disagree": 0}, "on_each_pair's_order": {"agree": 1, "disagree": 0}, "mean_difference": -0.14, "mean_absolute_difference_as_percent_of_the_mean_size": 7.7, "mean_absolute_difference_in_changes_between_members_as_percent_of_their_mean_size": 20.0}, "RPBE against r²SCAN+rVV10": {"on_each_member's_sign": {"agree": 2, "disagree": 0}, "on_each_pair's_order": {"agree": 1, "disagree": 0}, "mean_difference": 1.23, "mean_absolute_difference_as_percent_of_the_mean_size": 67.9, "mean_absolute_difference_in_changes_between_members_as_percent_of_their_mean_size": 23.3}}}]}